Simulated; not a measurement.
{"formula": "PtSiSb", "space_group": "P2_1/c", "property": "spin–orbit splittings at the band edges", "method": {"name": "r²SCAN with spin–orbit coupling", "program": "dft", "known_error": "In our tests on 11 semiconductors with no atom heavier than tellurium, r²SCAN's split-off energies were typically 5% under the measured ones (in Carrier and Wei, arXiv:cond-mat/0403409), while its gaps are usually too narrow, and its spin splittings have had only one test against measurement (Sakano et al., arXiv:1205.3005)."}, "notes": ["The bands, and so the gap, were made self-consistent with spin–orbit coupling, with no atom moved.", "The crystal has an inversion, which with time reversal keeps every level twofold, so no band's spins are split.", "Coordinates of k are in the reciprocal axes of the conventional cell."], "caution": "The crystal's structure or ground state is in some doubt; see the notes after the results.", "values": {"r²SCAN_gap_without_the_coupling_eV": 0.18, "r²SCAN_gap_with_the_coupling_eV": 0.21, "valence_top_at": "near k = (0.44, 0, −0.3)", "conduction_bottom_at": "zone-boundary point k = (0.5, 0.5, −0.5)", "valence_spin_splitting_meV": 0, "valence_spin_splitting_coefficient_α_eV_Å": 0, "conduction_spin_splitting_meV": 0, "conduction_spin_splitting_coefficient_α_eV_Å": 0}, "structure": {"cell": {"a": 6.414, "b": 6.357, "c": 6.422, "beta": 115.39}, "sites": [["Pt", "4e", 0.212, 0.0159, 0.211], ["Si", "4e", 0.151, 0.1398, 0.8311], ["Sb", "4e", 0.3385, 0.6217, 0.1473]], "relaxed_in": "r²SCAN", "starting_structure": "a calculated one from the Alexandria database"}, "ground_state": {"method": "r²SCAN", "program": "dft", "energy_above_hull_meV_per_atom": 9, "magnetic_order": "none"}, "notes_on_the_results": {"notes": ["Without the coupling, neither edge is a threefold level that lies clear of the other bands, so no split-off energy is given.", "The remaining notes are on the crystal's structure and ground state.", "The crystal lies 9 meV per atom above another structure of this formula, a measured one (COD 1536208) in space group Pbca.", "Without spin–orbit coupling, a narrow gap in r²SCAN of a compound of Sb, Te, Hg or Tl can be too wide as well as too narrow."]}, "run_times": {"this_property": ["r²SCAN+SOC single point with band energies (12 atoms, 72 k-points, with a search for the band edges over many further k-points): 17 s on 16 vCPUs (AMD EPYC)."]}}